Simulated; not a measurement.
{"formula": "ScGe", "space_group": "Cmcm", "property": "dilute substitutional solute", "of": {"solute": "W"}, "method": {"name": "r²SCAN supercell, relaxed in a fixed cell and corrected for its strain", "program": "dft", "known_error": "In pure non-magnetic metals, plain r²SCAN missed 22 measured heats of solution by 0.13 eV on average and up to 0.5, 32 changes of volume by 0.6 Å³ and up to 3.8, with transition metals' the worst, and 18 bindings with a vacancy by 0.07 eV and up to 0.2, and all three heats at saturation were 0.3 to 0.7 eV too high; no compound was checked."}, "notes": ["One atom of W took the place of one of Sc or Ge in a supercell of 48 atoms that repeats every 10.1 Å, and the atoms were relaxed in the fixed cell. Each of two unlike sites was calculated."], "structure": {"cell": {"a": 4.013, "b": 10.085, "c": 3.768}, "sites": [["Sc", "4c", 0, 0.1364, 0.25], ["Ge", "4c", 0, 0.4102, 0.25]], "relaxed_in": "r²SCAN", "starting_structure": "a calculated one from the Materials Project"}, "values": {"replaces": "Sc", "heat_of_solution_from_its_element_eV": 1.18, "chemical_potential_of_the_replaced_atom_for_that_heat_from_its_element_eV": -1.79, "heat_of_solution_at_saturation_eV": 1.18, "change_of_volume_Å3_per_solute_atom": -11.1}, "ground_state": {"method": "r²SCAN", "program": "dft", "energy_above_hull_meV_per_atom": 0, "magnetic_order": "none"}, "notes_on_the_results": {"notes": ["Its heat of solution on Sc is 1.18 eV, counted from bcc W (space group Im-3m). That is for the growth of the host that favours the solute most, with a chemical potential, counted from the element at 0 K, of −1.79 eV for Sc, in equilibrium with elemental Ge. The heat would be 3.42 eV on Ge, in the growth that favours each. So those differences needn't be site preferences. The W prefers the site of Sc to that of Ge by 2.85 eV where the host is grown poorest in Sc, and the site of Sc to that of Ge by 1.63 eV where it is poorest in Ge. None of the compounds of W that were calculated would form first in that growth, so the heat at saturation is the same. The higher the heat at saturation, the less dissolves.", "With the W on Sc, relaxing moves the nearest atoms: 7 Ge by 0.01 to 0.18 Å inwards. The W ends 0.13 Å off the site, and as nearest neighbours has 7 Ge at 2.70 to 2.93 Å and 2 Sc at 3.23 Å. By the cell's stress and the host's bulk modulus, each atom of W would shrink the crystal by 11.1 Å³, or 58% of a mean atom's volume. For the fixed cell's strain, 0.03 eV has been taken off its energy there. The W has next to no moment.", "On Ge the W would change the volume by +5.7 Å³, and has 2 Ge at 2.61 Å and 7 Sc at 2.73 to 2.99 Å.", "No site between the atoms was calculated. Each cell was relaxed again after the W had been pushed 0.3 Å off its place, so that no symmetry could hold it. That gained no more than 0.02 eV. A lower form may still have been missed. Zero-point motion and the entropy of vibrations are left out."]}, "run_times": {"this_property": ["Choice of a supercell: 2 s on 16 vCPUs (Intel Xeon).", "r²SCAN single point (4 atoms, 1,920 k-points): 49 s on 4 vCPUs (Intel Xeon Platinum 8488C).", "r²SCAN single point, 6 runs: from 19 s (4 atoms, 1,920 k-points) to 3.0 min (48 atoms, 3×3×3 k-mesh, spin-polarised) on 16 vCPUs (AMD EPYC), summing to 8.4 min.", "r²SCAN relaxation in a fixed cell, 6 runs (48 atoms, 3×3×3 k-mesh): from 46 s (4 steps) to 1.9 min (6 steps) on 16 vCPUs (AMD EPYC), summing to 6.9 min.", "Together these used 4.2 vCPU-hours.", "Its runs, timed or not, include those on the perfect crystal, but not any shared ones behind its elements' energies and its competing phases."]}}